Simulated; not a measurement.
{"formula": "Ce4N2S3", "space_group": "C2/m", "property": "a calculation that gave no result", "of": {"calculation": "magnetocrystalline anisotropy", "settings": {"functional": "r2SCAN", "self-consistent": false}}, "method": {"name": "magnetocrystalline anisotropy, for the crystal as relaxed in r²SCAN", "program": "dft"}, "notes": ["The remaining notes are on the crystal's structure and ground state.", "r²SCAN leaves the 4f electron of trivalent Ce at the Fermi level, which can make an insulator a metal. A partly filled 4f shell has several states in r²SCAN, and a calculation can end in one that is up to 0.1 eV per atom above the lowest.", "r²SCAN can give a metal moments that are too large, or that the real one lacks, and can choose the wrong order."], "caution": "The crystal's structure or ground state is in some doubt; see the notes after the results.", "structure": {"cell": {"a": 13.535, "b": 4.002, "c": 10.437, "beta": 130.76}, "sites": [["Ce", "4i", 0.2511, 0, 0.3571], ["Ce", "4i", 0.4355, 0, 0.1379], ["N", "4i", 0.3497, 0, 0.6392], ["S", "2a", 0, 0, 0], ["S", "4i", 0.1645, 0, 0.7739]], "relaxed_in": "r²SCAN", "starting_structure": "a calculated one, made by putting other elements into a structure from the Materials Project or the Crystallography Open Database and relaxing it with the learned potential PET-OMat"}, "ground_state": {"method": "r²SCAN", "program": "dft", "energy_above_hull_meV_per_atom": 0, "magnetic_order": "ferromagnetic", "kind_of_order_is_decided_in_this_method": false}, "notes_on_the_results": {"notes": ["The anisotropy is not settled, since the spins' response to spin–orbit coupling could not be solved.", "The remaining notes are on the crystal's structure and ground state.", "The magnetic order is undecided, since the lowest states are too close to rank with confidence."]}, "run_times": {"this_calculation": ["r²SCAN single point with force-theorem magnetic anisotropy, stopped by an error (9 atoms, 192 k-points, spin-polarised): 2.2 min on 16 vCPUs (Intel Xeon)."]}}